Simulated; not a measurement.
{"formula": "YAuAl3", "space_group": "Pnma", "property": "orbital make-up of the electronic states", "method": {"name": "r²SCAN, with Löwdin's projections of the states", "program": "our DFT code", "known_error": "In our tests on 61 crystals, our DFT code and VASP agreed within 0.05 eV on a centre and 1 point on a share nine times in ten, but another choice of orbitals often changes a share by 10 to 60% of itself, and typically moves a centre by 0.1 eV, or by 0.3 for an early metal's d and 0.7 for a metal's p."}, "notes": ["Our DFT code projects the states on free atoms' orbitals, made orthogonal by Löwdin's method, and our own script averages over energy, so counts and shares are approximate.", "A shell's centre is the mean energy of the middle 80% of its filled states, over all its element's atoms, and its marks are the means around their 10% and 90% points. Its count includes its share of the bonds, so a formally empty shell has one too.", "Energies are from the Fermi level, and states are counted down to −12 eV, or −17 for Y 4d and Al 3p. A shell may have gaps between its marks, so its centre is a mean and needn't be a level. Weight in a distant band can pull a mark far out, and the centre too.", "Densities of states are of both spins, and are converged to about 5%, except beside narrow peaks and in dips. Those at the Fermi level are averaged over about 0.1 eV, so beside a steep edge they take in its tail.", "The rest of the states lies in shells that aren't named, such as most elements' outer s, or in no orbital, as between the atoms. Most metals' empty p shells aren't projected on, so their neighbours' counts and shares take in part of that weight.", "The d shell of Y is wide enough to take in part of the neighbours' states, so its weight in the filled states and at the Fermi level can be too high.", "These states are calculated without spin–orbit coupling, which would split Au 5d."], "structure": {"cell": {"a": 8.399, "b": 4.2, "c": 10.956}, "sites": [["Y", "4c", 0.1811, 0.25, 0.006], ["Au", "4c", 0.104, 0.25, 0.3622], ["Al", "4c", 0.0731, 0.25, 0.5968], ["Al", "4c", 0.3685, 0.25, 0.7093], ["Al", "4c", 0.393, 0.25, 0.3005]], "relaxed_in": "r²SCAN", "starting_structure": "a calculated one from the Alexandria database"}, "values": {"filled_shells": {"Y 4d": {"electrons_per_atom": 2.3, "centre_eV": -2.18, "lower_mark_eV": -6.2, "upper_mark_eV": -0.4}, "Au 5d": {"electrons_per_atom": 9.5, "centre_eV": -6.53, "lower_mark_eV": -7.3, "upper_mark_eV": -4.8}, "Al 3p": {"electrons_per_atom": 2.3, "centre_eV": -3.66, "lower_mark_eV": -8.0, "upper_mark_eV": -0.9}}, "states_at_the_fermi_level_per_eV_per_atom": 0.28, "mean_states_per_eV_per_atom_in_ranges_from_the_fermi_level": {"−1.5 to 0 eV": 0.37, "−0.3 to 0 eV": 0.3, "0 to 0.3 eV": 0.27, "0 to 1.5 eV": 0.36}, "shares_at_the_fermi_level_percent": {"Y 4d": 45, "Al 3p": 35, "Au 5d": 4, "the rest": 16}, "states_at_the_fermi_level_per_eV_per_atom_of_its_element": {"Y 4d": 0.64, "Au 5d": 0.05, "Al 3p": 0.16}}, "ground_state": {"method": "r²SCAN", "program": "our DFT code", "energy_above_hull_meV_per_atom": 98, "magnetic_order": "none"}, "notes_on_the_results": {"notes": ["Within 1.5 eV of the Fermi level the density of states, per eV and atom and averaged over about 0.1 eV, is highest (0.52) at the upper end of that range. Within 1.5 eV of the Fermi level it is lowest (0.26) at +0.65 eV.", "The remaining notes are on the crystal's structure and ground state.", "The crystal lies 98 meV per atom above another structure of this formula, one built by analogy with a form of CeAuAl₃, in space group I4mm."]}, "run_times": {"this_property": ["Our DFT code, r²SCAN single point with density of states (20 atoms, 180 k-points, 768-point k-mesh for the density of states): 49 s on 16 vCPUs (Intel Xeon)."]}}